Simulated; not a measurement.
{"formula": "LaSc(PO4)2", "space_group": "P-3m1", "property": "surface energy and band edges", "of": {"face": "(0 1 -1 2)", "termination": "2 O, with O at 0.29 Å beneath it as cut"}, "method": {"name": "r²SCAN on a slab, with HSE06 for the band edges that are marked so", "program": "dft", "known_error": "In our tests on ten faces, ionisation energies were on average 0.4 eV off in HSE06 and 0.8 in r²SCAN, and up to 1.1 and 1.7 too low (MgO), and seven faces' affinities 0.3 and 0.4 eV off on average, and up to 0.9 and 1.2; the surface energy is untested."}, "notes": ["The band edges are the crystal's own, and leave out the face's states in the gap.", "The cut breaks 6.8 La–O (2.58 to 2.99 Å) and 6.8 Sc–O (2.07 Å) bonds per nm², for the two new faces together.", "The slab is bare and stoichiometric. A learned potential (PET-OMat) chose its cut and starting positions, from which r²SCAN relaxed it, with its middle held. A reconstruction may have been missed.", "The remaining notes are on the crystal's structure and ground state.", "The gap in r²SCAN is typically 20 to 30% too narrow, by our tests."], "caution": "Some of these results are doubtful; see the notes after them.", "values": {"surface_energy_J_per_m2": 0.85, "ionisation_energy_eV": 7.99, "electron_affinity_eV": 3.54, "ionisation_energy_hse06_eV": 8.88, "electron_affinity_hse06_eV": 3.02, "gap_at_face_eV": 3.61, "filled_surface_states_above_valence_top_eV": 0.84, "tensile_surface_stress_averaged_over_directions_N_per_m": 0.7, "outer_atoms_move_out_from_slab_middle_A": {"O": 0.07}}, "structure": {"cell": {"a": 5.171, "c": 6.928}, "sites": [["La", "1a", 0, 0, 0], ["Sc", "1b", 0, 0, 0.5], ["P", "2d", "1/3", "2/3", 0.2259], ["O", "2d", "1/3", "2/3", 0.0059], ["O", "6i", 0.1715, 0.8285, 0.2994]], "relaxed_in": "r²SCAN", "starting_structure": "a calculated one from the Alexandria database", "slab": {"atoms": 72, "thickness_A": 16.4, "surface_cell": {"a": 5.17, "b": 11.32, "gamma": 90.0}}}, "ground_state": {"method": "r²SCAN", "program": "dft", "energy_above_hull_meV_per_atom": 62, "magnetic_order": "none"}, "notes_on_the_results": {"notes": ["Relaxing moves O atoms by up to 1.4 Å, so the values are of a face that has rearranged, and may no longer end as it was cut."]}, "run_times": {"this_property": ["The learned potential PET-OMat, first guess at the structure, which DFT may not use (12 atoms): 8 s on 4 vCPUs (Intel Xeon).", "The learned potential PET-OMat, screening and relaxations of candidate slabs, 3 runs (at most 128 atoms): from 4.5 min (1 face) to 14 min (12 faces) on 16 vCPUs, summing to 24 min.", "r²SCAN relaxation in a fixed cell, 6 runs (8 k-points, cell with vacuum): from 19 s (48 atoms, 7 steps) to 2.3 min (72 atoms, 9 steps) on 16 vCPUs, summing to 5.8 min.", "r²SCAN single point, 8 runs (cell with vacuum): from 10 s (48 atoms, 6 k-points) to 45 s (72 atoms, 8 k-points) on 16 vCPUs, summing to 3.0 min.", "r²SCAN single point, 4 runs: from 10 s (12 atoms, 72 k-points) to 29 s (48 atoms, 6 k-points, cell with vacuum) on 4 vCPUs (Intel Xeon), summing to 73 s.", "r²SCAN single point with band energies, 3 runs (72 atoms, cell with vacuum): from 60 s (8 k-points, bands at 18 k-points) to 83 s (12 k-points, bands at 22 k-points) on 16 vCPUs (Intel Xeon), summing to 3.5 min.", "r²SCAN single point with band energies, 2 runs (12 atoms, bands at 1 k-point): 7 s (48 k-points) and 9 s (36 k-points) on 4 vCPUs (Intel Xeon).", "HSE06 single point with band energies (12 atoms, 36 k-points, bands at 1 k-point): 7 s on 16 vCPUs (AMD EPYC).", "HSE06 single point, 3 runs (48 atoms, 6 k-points, cell with vacuum): 59 s to 1.8 min each on 16 vCPUs, summing to 3.8 min.", "Together these used 11 vCPU-hours.", "These runs were for 3 cuts of its faces together."]}}